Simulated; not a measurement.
{"formula": "LaRuGe2", "space_group": "Pnma", "property": "Mössbauer parameters", "of": {"nucleus": "99Ru"}, "method": {"name": "r²SCAN", "program": "dft", "known_error": "In our tests its isomer shifts missed 11 measured ones by 0.06 mm/s on average, of a range of 1.9."}, "notes": ["The parameters are for atoms at rest. Velocities are for the γ ray of 89.4 keV. The coupling is eQVzz, for the excited level's tabulated quadrupole moment Q of +231 mb (Stone, IAEA, INDC(NDS)-0833, 2021).", "The isomer shift is against Ru metal, from the density at the nucleus by a straight line that is fitted to the measured shifts of 11 sites. Four of those are complex ions, which we calculated in salts of our own choice. We haven't compared this nucleus's calculated couplings with measured ones."], "caution": "The crystal's structure or ground state is in some doubt; see the notes after the results.", "structure": {"cell": {"a": 7.207, "b": 4.339, "c": 10.514}, "sites": [["La", "4c", 0.1679, 0.25, 0.125], ["Ru", "4c", 0.4885, 0.25, 0.8897], ["Ge", "4c", 0.1398, 0.25, 0.8181], ["Ge", "4c", 0.1748, 0.25, 0.4201]], "relaxed_in": "r²SCAN", "starting_structure": "a calculated one from the Alexandria database"}, "values": {"sites": {"Ru": {"isomer_shift_mm_per_s": -0.45, "quadrupole_coupling_mm_per_s": -0.34, "Vzz_1e21_V_per_m2": -4.37, "asymmetry": 0.19, "Vzz_axis": "at 85° to its shortest bond (to Ge)"}}}, "ground_state": {"method": "r²SCAN", "program": "dft", "energy_above_hull_meV_per_atom": 39, "magnetic_order": "none"}, "notes_on_the_results": {"notes": ["By Löwdin's projections, Ru's d orbitals hold 7.48 electrons, and dxy + dx²−y² − (dxz + dyz)/2 − dz² is −0.14, with z along the axis of Vzz. These counts move charge from anions to cations, so they compare only between sites with like neighbours, and to about 0.03 electron. A positive imbalance makes Vzz more positive, but uneven p orbitals, which aren't counted, often outweigh it.", "The remaining notes are on the crystal's structure and ground state.", "Another structure of this formula, one built by analogy with a form of LaRuSi₂, in space group P2_1/m, lies 35 meV per atom below the crystal."]}, "run_times": {"this_property": ["r²SCAN single point with electric field gradients, 2 runs (16 atoms): 20 s (288 k-points) and 35 s (600 k-points) on 16 vCPUs (Intel Xeon).", "r²SCAN single point (16 atoms, 288 k-points): 39 s on 16 vCPUs (Intel Xeon).", "Together these used 25 vCPU-minutes."]}}